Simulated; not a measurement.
{"formula": "ScNiIn2", "space_group": "Cmcm", "property": "optical response and colour of a metal", "method": {"name": "r²SCAN", "program": "dft", "known_error": "In our tests on 21 metals, its reflectance near 633 nm missed the measured one by 4 percentage points in the median, but by 19 to 28 in copper, TiN and AuAl₂, and in an earlier test by 38 in VN."}, "notes": ["The spectrum is that of independent particles, without local fields or spin–orbit coupling. The free electrons' damping isn't calculated, but taken as 0.1 eV. The transitions between bands are smeared by 0.1 eV, and their lifetimes, which would smooth peaks and dips, are left out.", "A reflectance is a flat surface's at normal incidence, and the colour is that of its mirror reflection in daylight. They and ε are means over polarisations. The film is free-standing and has that mean ε, and the sunlight is AM1.5G. The sphere is far smaller than the wavelength, and a value for a range is a mean over photon energy. The dip is the lowest clear local minimum from 390 to 750 nm, and its place is only rough.", "The lowest plasmon is taken as the first energy at which ε₁ rises through zero with an ε₂ under 2, or under 5 if that zero is sharp. The strongest peak of energy loss can lie far higher. Over 8 eV ε₁ often grazes zero, so the plasmon can be many eV wide, and another zero could have counted. Its energy hasn't been tested against measurement."], "structure": {"cell": {"a": 4.215, "b": 10.065, "c": 7.154}, "sites": [["Sc", "4c", 0, 0.0679, 0.25], ["Ni", "4c", 0, 0.7918, 0.25], ["In", "8f", 0, 0.3586, 0.0464]], "relaxed_in": "r²SCAN", "starting_structure": "a calculated one from the Alexandria database"}, "values": {"unscreened_plasma_energy_of_free_electrons_eV": 3.8, "least_unscreened_plasma_energy_over_polarisations_eV": 3.19, "polarisation_of_plasmon_and_onset": "along a", "lowest_plasmon_eV": 12.81, "interband_onset_eV": null, "reflectance_percent": {"450 nm": 46, "550 nm": 49, "633 nm": 52, "650 nm": 52}, "permittivity_at_633_nm": {"ε1": -0.12, "ε2": 18}, "dip_in_reflectance": {"wavelength_nm": 480, "reflectance_percent": 46}, "interband_ε2": {"0.5 eV": 38, "0.75 eV": 23, "1 eV": 26, "1.25 eV": 34, "1.5 eV": 27, "2 eV": 18, "3 eV": 15, "5 eV": 9.9}, "plasmonic_quality_−ε1/ε2_at_633_nm": 0.01, "colour_CIELAB": {"L*": 75, "a*": 2, "b*": 3, "C*": 4}, "sunlight_absorbed_by_an_opaque_piece_percent": 45, "daylight_through_a_10_nm_film_percent": 28, "width_of_hyperbolic_range_eV": 0.0, "absorption_of_a_small_sphere_in_water_um2_per_um3": {"400 to 700 nm": 15, "700 to 1350 nm": 5.1}, "mean_interband_ε2_from_800_to_2500_nm": 29}, "ground_state": {"method": "r²SCAN", "program": "dft", "energy_above_hull_meV_per_atom": 14, "magnetic_order": "none"}, "notes_on_the_results": {"notes": ["The free electrons' plasma energy is 3.80 eV (4.4 along a, 3.7 along b and 3.2 along c). The plasmon is given for light polarised along a, where the crystal conducts best. That polarisation's ε₁ first rises through zero at 0.95 eV, but with an ε₂ of 15 that is too damped to count as a plasmon. The lowest zero that is sharp, or has little loss, is the plasmon at 12.81 eV.", "Up to 8 eV, the mean ε₂ of the transitions between bands has a local peak of 34 at 1.2 eV. For light polarised along a, the ε₂ of the transitions between bands is already over 1 at 0.3 eV, the lowest energy that is looked at, so no onset is given. A clear window, in which it stays under 1 just above the plasmon, is looked for only where the plasmon lies under 5 eV.", "At 633 nm, by axis, ε is 0.32 + 13i along a, −2.4 + 20i along b and 1.8 + 21i along c. Depending on the polarisation, it reflects 46% along a, 56% along b and 53% along c, a contrast of 10 points.", "The absorption of a small sphere of it in water has no strong, clear peak between 0.5 and 5 eV, but rises to 55 μm² per μm³ by 5 eV. The sphere's plasmon needs ε₁ near −3.5 and a small ε₂.", "From 1.47 eV to 2.53 eV, ε₁ is negative for one polarisation and positive for another, and that is the widest of several such stretches. But to count as hyperbolic it has to be larger in size than ε₂ in both, and no such range is 0.05 eV wide. Within that stretch it comes nearest at 2.24 eV, where ε is 4.2 + 12i along a, −4.9 + 15i along b and 2.1 + 17i along c."]}, "run_times": {"this_property": ["r²SCAN single point with independent-particle optics (8 atoms, 360 k-points, 65 empty bands, k·p interpolation between the k-points): 17 min on 4 vCPUs (AMD EPYC)."]}}